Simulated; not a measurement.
{"film": "amorphous GeSe₂", "gas": "Kr", "method": "Plane-wave PAW DFT in VASP 6.6.1, at Γ, in fixed periodic cells with one neutral molecule or atom of the gas. The learned potential PET-MAD-S 1.6, with D3, proposed the sites and paths, and chose the optimiser's steps. Any structure here was then relaxed on r²SCAN+rVV10's own forces, with a cutoff of 400 eV and VASP's standard PAW datasets for most non-metals. Those settings also gave the vibrations, and leave multiple bonds such as N₂'s about 1% too long. Energies are single points at those structures, with more accurate datasets and a cutoff of 600 eV, in r²SCAN+rVV10, rev-vdW-DF2, PBE0-D3(BJ) and r²SCAN. The last lacks long-range dispersion, and any of them may prefer another site or path than the first's. Spin is assumed to be absent. Energies have no zero-point or thermal term, unless they say so.", "cells": "The film is modelled by 6 periodic cells, with no surface, which were chosen from 10 for a low energy and a wide gap. First a learned NEP potential quenched them from the melt at a median of about 0.5 K/ps under 0.3 GPa, and the learned PET-MAD-S 1.6 annealed those. r²SCAN, in an earlier build of our DFT code, then aged each by keeping whichever of over 100 local disturbances lowered it, and r²SCAN+rVV10 relaxed it to zero stress. This case tried 5 of them, with their atoms relaxed again in VASP.", "check_against_measurements": "This case has no verdict of its own. r²SCAN+rVV10's medians, with zero-point energy, were compared with measurements by marks that were set beforehand. Plain, melt-quenched amorphous SiO₂ passes, against silica glass. For He, Ne, H₂, O₂, Ar and N₂ the barriers to diffusion are off by 0.11 eV (14%) on average, and the permeabilities, at 200 to 1,000 °C, by a factor of 5. With Kr too, the permeabilities' activation energies are off by 0.16 eV (19%). Ar's barriers are too high, and O₂'s and N₂'s too low. SiO₂ of ordinary density that was built by bond switching is too open: its permeabilities are about 30 times too high, and their activation energies just miss their mark of 25%. A looser set of four barriers to diffusion, whose real films may differ from these cells, is off by 44%, and misses its mark of 35%. He's in amorphous ZrSiO₄ is within 1%, and water's is too low by under 10% in SiO₂ and by about a quarter in porous SiCOH, but H₂'s in hydrogenated carbon is six times too high. Against membranes that probably have pores or defects, with no mark, the activation energies of He and H₂ in SiC:H are six to eight times too high, and in the most methylated SiCOH, He's is about 20% too high and CO₂'s a third of the measured one. So a deposited film may pass a gas far more easily than these cells do.", "known_errors": "These are of the barrier to permeation in r²SCAN+rVV10, with percentages of the values' mean size. A case's cells scatter by 0.42 eV (37%) on average, as a standard deviation, so a median of five is itself rough. In cells of 22 films, nearly all of light elements, eight k-points or single points in a second code (our DFT code) each moved it by under 0.01 eV (under 1%) on average. Relaxing at the final settings moved it by 0.02 eV (1%), mostly through one cell that fell by a fifth. In the learned potential, eight copies of the cell with one molecule lowered it by 0.04 eV (3%) on average, and by up to 0.12 eV, in the 20 that converged. A harder search from another seed gave the same value, to 0.03 eV, in 24 of 28 cells, a lower one in two, a higher one in one, and no path in one. ", "film_alone": {"atoms_in_a_cell": {"Ge": 34, "Se": 68}, "density_g_per_cm3": 4.17, "median_gap_at_Γ_eV": {"r²SCAN+rVV10": 1.17, "rev-vdW-DF2": 0.94, "PBE0-D3(BJ)": 2.36, "r²SCAN": 1.17}}, "definitions": "A cell's path is the lowest that was found on which the gas can go on without end, in any one direction, through the periodic film. A window is a narrow place between two voids, and a top is a maximum of the energy along a path. The barrier to permeation is the highest top's energy minus the free gas's, and is negative where the whole path lies below that. The barrier to diffusion is that top's energy minus the cell's lowest site's, for a gas that has come to equilibrium among the sites. The gas has to stay whole, with no new covalent bond, though it may bind to a metal's ion, and H₂O, NH₃, HF and H₂ to any cation. Nothing here includes pinholes, cracks, grain boundaries, pores wider than a cell or transport after a reaction, any of which can carry far more in a real film. The potential searched the windows, dropping any hop in which the gas reacts, and it alone shows that a path joins up. DFT converged those of its tops that could be the highest, and their rivals, and then relaxed to both sides of the highest. A ring is a loop of the film's bonds at that top. The gas is followed in straight lines from the top to the minima on both sides, and may cross the smallest ring well before or after the top, which counts only if that ring is still whole. A larger ring is also named if one was found around the gas at the top. A top's lowest vibration is taken for the one along the path, and is left out. The gas's vibrations are harmonic, with the film held. One whose force constant is negative or under 0.05 eV/Å² is listed as soft, and is raised to that wherever it's used. The film's strain energy is that of its atoms as they stand, with the gas taken away, minus the relaxed film's. Two of the film's atoms count as bonded up to 0.33 Å beyond their covalent radii's sum, but not a metal to a metal, Si or Ge, nor two cations that only share an edge. A bond is listed as broken or made only if their distance also changes by more than 0.5 Å.", "cells_with_a_value": 5, "doubts": ["Some of these results are doubtful; see the notes after them."], "median_barrier_to_permeation_eV": {"r²SCAN+rVV10": 0.93, "rev-vdW-DF2": 0.92, "PBE0-D3(BJ)": 0.83, "r²SCAN": 1.19}, "methods_with_dispersion_agree_on_that": {"on_the_sign": true, "spread_eV": 0.1, "as_a_percent_of_r²SCAN+rVV10's": 11}, "median_barrier_to_diffusion_eV": {"r²SCAN+rVV10": 1.09, "rev-vdW-DF2": 1.07, "PBE0-D3(BJ)": 1.07, "r²SCAN": 1.09}, "r²SCAN+rVV10's_medians_with_the_gas's_zero-point_energy_eV": {"permeation": 0.94, "diffusion": 1.09}, "rough_permeability": {"about": "By transition-state theory at each cell's highest top alone: (kT/h) × (q_top/q_gas) × exp(−E/kT) × L²/(3V) ÷ RT. E is the barrier to permeation with no zero-point energy, L the path's repeat and V the cell's volume. q_top is the partition function of the gas's vibrations there, less the lowest, and q_gas the free ideal gas's in a unit volume, both from the bottoms of their wells. Every method takes r²SCAN+rVV10's vibrations. For a dilute gas, the flux through a film is this times the difference in pressure, divided by the thickness. It leaves out other paths and tops, tunnelling, the film's own motion and any change in the film on heating. It's therefore uncertain by a power of ten at best, and by many where the barrier is high, the film is cold or the cells differ.", "median_log10_of_mol_per_m_s_Pa": {"25 °C": {"r²SCAN+rVV10": -29.9, "rev-vdW-DF2": -29.8, "PBE0-D3(BJ)": -28.6, "r²SCAN": -34.4}, "200 °C": {"r²SCAN+rVV10": -24.0, "rev-vdW-DF2": -24.0, "PBE0-D3(BJ)": -23.3, "r²SCAN": -26.9}, "400 °C": {"r²SCAN+rVV10": -21.0, "rev-vdW-DF2": -21.0, "PBE0-D3(BJ)": -20.6, "r²SCAN": -23.0}}, "r²SCAN+rVV10's_in_each_cell": {"25 °C": [-33.7, -30.7, -27.5, -29.9, -25.8], "200 °C": [-26.5, -24.6, -22.5, -24.0, -21.5], "400 °C": [-22.8, -21.5, -20.0, -21.0, -19.3]}}, "by_cell": {"cell 1": {"search": "The potential tried 83 windows and relaxed 65 hops among 46 sites, in 28,734 force calls. The path repeats after 14.9 Å. DFT was run at 2 of its 4 tops, and at 4 of rival paths. It found a dip beside the highest, and so searched on beyond that.", "highest_top": {"energy_above_the_free_gas_eV": {"r²SCAN+rVV10": 1.14, "rev-vdW-DF2": 1.04, "PBE0-D3(BJ)": 1.07, "r²SCAN": 1.42}, "r²SCAN+rVV10": {"it_is": "a converged saddle", "zero-point_energy_above_the_free_gas's_eV": 0.01, "gas's_wavenumbers_per_cm": [90, 120], "nearest_contacts_Å": "Kr···Se 3.14, Kr···Se 3.26, Kr···Se 3.40, Kr···Se 3.51, Kr···Se 3.54, Kr···Ge 3.60", "gas's_Bader_charge": -0.03, "from_its_centre_to_the_untouched_film's_nearest_atom_Å": 2.23, "film's_largest_move_Å": "Se 1.36", "film's_strain_energy_eV": 0.86, "film's_bonds_changed": "none", "film's_atoms_within_4_Å_of_that_centre": "Se -1.64 1.26 2.36; Se 1.81 0.61 -2.65; Se 2.18 -2.60 0.10; Se -2.01 -2.87 0.09; Se -1.66 2.99 -0.93; Ge 0.07 -3.41 1.14; Se -3.17 1.28 -1.51; Se 1.95 2.60 2.01"}}, "barrier_to_diffusion_eV": {"r²SCAN+rVV10": 1.31, "rev-vdW-DF2": 1.22, "PBE0-D3(BJ)": 1.29, "r²SCAN": 1.34}, "the_step_across_that_top_in_r²SCAN+rVV10": {"gas's_move_Å": 3.3, "film's_largest_move_Å": 1.5, "smallest_ring_found_that_the_gas_passes_through": "Ge₁₄Se₁₄", "top_above_the_minima_on_its_two_sides,_at_the_relaxations'_settings_eV": [0.11, 0.47]}}, "cell 2": {"search": "The potential tried 73 windows and relaxed 29 hops among 30 sites, in 18,816 force calls. The path repeats after 14.8 Å. DFT was run at 4 of its 7 tops, and at 3 of rival paths.", "highest_top": {"energy_above_the_free_gas_eV": {"r²SCAN+rVV10": 0.96, "rev-vdW-DF2": 0.97, "PBE0-D3(BJ)": 0.83, "r²SCAN": 1.22}, "r²SCAN+rVV10": {"it_is": "a converged saddle", "zero-point_energy_above_the_free_gas's_eV": 0.01, "gas's_wavenumbers_per_cm": [80, 130], "nearest_contacts_Å": "Kr···Se 3.06, Kr···Se 3.25, Kr···Se 3.36, Kr···Se 3.44, Kr···Ge 3.55, Kr···Ge 3.58", "gas's_Bader_charge": -0.02, "from_its_centre_to_the_untouched_film's_nearest_atom_Å": 2.55, "film's_largest_move_Å": "Se 0.94", "film's_strain_energy_eV": 0.67, "film's_bonds_changed": "none", "film's_atoms_within_4_Å_of_that_centre": "Se -1.83 0.59 2.38; Se 2.25 0.05 -2.35; Se -1.35 -2.22 -2.13; Se 1.87 1.82 2.25; Ge -0.40 2.47 2.53; Ge 0.55 -1.34 -3.28; Se -0.11 -3.78 -0.77"}}, "barrier_to_diffusion_eV": {"r²SCAN+rVV10": 1.2, "rev-vdW-DF2": 1.22, "PBE0-D3(BJ)": 1.13, "r²SCAN": 1.23}, "the_step_across_that_top_in_r²SCAN+rVV10": {"gas's_move_Å": 5.5, "film's_largest_move_Å": 1.1, "smallest_ring_found_that_the_gas_passes_through": "our search found none, but can miss a large one", "top_above_the_minima_on_its_two_sides,_at_the_relaxations'_settings_eV": [0.45, 1.21]}}, "cell 3": {"search": "The potential tried 74 windows and relaxed 30 hops among 23 sites, in 19,158 force calls. The path repeats after 14.5 Å. DFT was run at 2 of its 2 tops, and at 2 of rival paths.", "highest_top": {"energy_above_the_free_gas_eV": {"r²SCAN+rVV10": 0.78, "rev-vdW-DF2": 0.63, "PBE0-D3(BJ)": 0.72, "r²SCAN": 1.03}, "r²SCAN+rVV10": {"it_is": "a converged saddle", "zero-point_energy_above_the_free_gas's_eV": 0.01, "gas's_wavenumbers_per_cm": [70, 110], "nearest_contacts_Å": "Kr···Se 3.37, Kr···Se 3.41, Kr···Se 3.45, Kr···Se 3.52, Kr···Se 3.73, Kr···Ge 3.81", "gas's_Bader_charge": -0.03, "from_its_centre_to_the_untouched_film's_nearest_atom_Å": 2.32, "film's_largest_move_Å": "Se 1.48", "film's_strain_energy_eV": 0.72, "film's_bonds_changed": "none", "film's_atoms_within_4_Å_of_that_centre": "Se -1.89 1.63 2.26; Se 1.06 0.87 -3.12; Se 1.33 -2.85 -1.42; Se 1.22 -0.98 3.15; Se -1.85 -2.36 2.21; Ge -0.38 0.86 3.70; Se -0.85 3.78 -0.75; Ge 1.77 -1.41 -3.28"}}, "barrier_to_diffusion_eV": {"r²SCAN+rVV10": 1.05, "rev-vdW-DF2": 0.9, "PBE0-D3(BJ)": 1.02, "r²SCAN": 1.08}, "the_step_across_that_top_in_r²SCAN+rVV10": {"gas's_move_Å": 7.0, "film's_largest_move_Å": 0.6, "smallest_ring_found_that_the_gas_passes_through": "Ge₁₁Se₁₁", "top_above_the_minima_on_its_two_sides,_at_the_relaxations'_settings_eV": [1.05, 0.86]}}, "cell 4": {"search": "The potential tried 71 windows and relaxed 25 hops among 31 sites, in 15,200 force calls. The path repeats after 19.5 Å. DFT was run at 4 of its 10 tops, and at 0 of rival paths.", "highest_top": {"energy_above_the_free_gas_eV": {"r²SCAN+rVV10": 0.93, "rev-vdW-DF2": 0.92, "PBE0-D3(BJ)": 0.87, "r²SCAN": 1.19}, "r²SCAN+rVV10": {"it_is": "a converged saddle", "zero-point_energy_above_the_free_gas's_eV": 0.01, "gas's_wavenumbers_per_cm": [80, 130], "nearest_contacts_Å": "Kr···Se 3.25, Kr···Se 3.26, Kr···Se 3.26, Kr···Se 3.39, Kr···Se 3.43, Kr···Se 3.69", "gas's_Bader_charge": -0.02, "from_its_centre_to_the_untouched_film's_nearest_atom_Å": 2.0, "film's_largest_move_Å": "Se 1.27", "film's_strain_energy_eV": 0.73, "film's_bonds_changed": "none", "film's_atoms_within_4_Å_of_that_centre": "Se 0.65 0.12 -3.19; Se 1.54 -0.24 2.86; Se -2.35 -0.42 2.23; Se 1.83 2.85 0.22; Se 2.73 0.10 -2.08; Se -3.27 -0.78 -1.54; Ge 1.78 2.12 2.50; Ge 0.22 -2.23 -3.25"}}, "barrier_to_diffusion_eV": {"r²SCAN+rVV10": 1.09, "rev-vdW-DF2": 1.07, "PBE0-D3(BJ)": 1.07, "r²SCAN": 1.09}, "the_step_across_that_top_in_r²SCAN+rVV10": {"gas's_move_Å": 6.7, "film's_largest_move_Å": 0.8, "smallest_ring_found_that_the_gas_passes_through": "Ge₁₃Se₁₃", "top_above_the_minima_on_its_two_sides,_at_the_relaxations'_settings_eV": [1.09, 0.13]}}, "cell 5": {"search": "The potential tried 71 windows and relaxed 14 hops among 18 sites, in 10,720 force calls. The path repeats after 14.8 Å. DFT was run at 1 of its 6 tops, and at 0 of rival paths.", "highest_top": {"energy_above_the_free_gas_eV": {"r²SCAN+rVV10": 0.67, "rev-vdW-DF2": 0.51, "PBE0-D3(BJ)": 0.62, "r²SCAN": 0.93}, "r²SCAN+rVV10": {"it_is": "a converged saddle", "zero-point_energy_above_the_free_gas's_eV": 0.01, "gas's_wavenumbers_per_cm": [80, 110], "nearest_contacts_Å": "Kr···Se 3.10, Kr···Se 3.28, Kr···Se 3.38, Kr···Ge 3.70, Kr···Se 3.81, Kr···Se 3.86", "gas's_Bader_charge": -0.01, "from_its_centre_to_the_untouched_film's_nearest_atom_Å": 2.55, "film's_largest_move_Å": "Se 1.15", "film's_strain_energy_eV": 0.57, "film's_bonds_changed": "none", "film's_atoms_within_4_Å_of_that_centre": "Se 0.16 2.32 -2.05; Se -1.81 -2.56 0.97; Se 2.44 -1.18 2.01; Ge 2.42 1.61 -2.28; Se -3.70 0.42 -0.79; Se 0.49 1.44 3.55; Ge 3.96 -0.30 0.44"}}, "barrier_to_diffusion_eV": {"r²SCAN+rVV10": 0.85, "rev-vdW-DF2": 0.7, "PBE0-D3(BJ)": 0.84, "r²SCAN": 0.86}, "the_step_across_that_top_in_r²SCAN+rVV10": {"gas's_move_Å": 6.4, "film's_largest_move_Å": 0.4, "smallest_ring_found_that_the_gas_passes_through": "Ge₁₀Se₁₀", "top_above_the_minima_on_its_two_sides,_at_the_relaxations'_settings_eV": [0.86, 0.79]}}}, "notes_on_the_results": {"doubts": ["At cell 1's lowest site, the film has settled 0.18 eV below its first form, even with the gas taken out, so that energy counts from the settled film.", "In cell 4, r²SCAN+rVV10 confirmed no saddle at 1 of the path's tops, and slid well aside and below the proposal there, so the value may be too low."]}, "run_times": ["r²SCAN+rVV10 relaxation and vibrations of the free gas, in VASP (1 atoms): 47 s on 16 vCPUs (AMD EPYC).", "single points in r²SCAN+rVV10, then rev-vdW-DF2, then r²SCAN, then PBE0-D3(BJ), in VASP, 17 runs (1 to 103 atoms): 177 to 9,889 s each on 16 vCPUs (AMD EPYC, Intel Xeon).", "r²SCAN+rVV10 relaxation of the film alone, in VASP, 12 runs (102 atoms): 829 to 4,300 s each on 16 vCPUs (AMD EPYC, Intel Xeon).", "the search for sites and paths with the learned potential PET-MAD-S 1.6, 5 runs (103 atoms): 1,363 to 3,386 s each on 16 vCPUs (AMD EPYC, Intel Xeon).", "r²SCAN+rVV10 relaxation of the gas at a site, in VASP, 20 runs (103 atoms): 492 to 1,352 s each on 16 vCPUs (AMD EPYC, Intel Xeon).", "r²SCAN+rVV10 search for the saddle at a top, in VASP, 23 runs (103 atoms): 1,207 to 6,383 s each on 16 vCPUs (AMD EPYC, Intel Xeon).", "r²SCAN+rVV10 relaxations from both sides of the highest top, in VASP, 5 runs (103 atoms): 3,571 to 6,348 s each on 16 vCPUs (AMD EPYC, Intel Xeon).", "single points in r²SCAN+rVV10, in VASP, 10 runs (102 atoms): 803 to 1,222 s each on 16 vCPUs (AMD EPYC).", "r²SCAN+rVV10 vibrations of the gas in the held film, in VASP, 10 runs (103 atoms): 1,287 to 2,418 s each on 16 vCPUs (AMD EPYC, Intel Xeon)."]}